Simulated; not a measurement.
{"formula": "Li6FeV3(PO4)6", "space_group": "P1", "property": "relaxed structure and formation energy", "method": {"name": "r²SCAN+U (U = 2.5 eV on Fe and 1 eV on V)", "program": "dft", "known_error": "On oxides and halides with a U in our tests, it missed measured formation enthalpies by 0.03 eV per atom and volumes by 1% on average. Its competing phases and elements may have used any of our builds. Put on one zero, their energies agreed within 0.13 meV per atom in nine of ten, but about one magnetic run in fifty ended in another state."}, "notes": ["A learned potential took the relaxation's first steps, and DFT finished it. No distortion of lower symmetry was looked for, except any that an order of spins or orbitals brings, so the crystal may be unstable against one.", "The hull is built from a list of measured and predicted phases of these elements, in the same method. Most of those were relaxed by a learned potential and then loosely by DFT, which in a few left the potential's cell as it was.", "The energies of the metals with a U, and of O₂, F₂ and Cl₂, each have a shift that is fitted to measured formation enthalpies.", "A label such as Li1 counts that element's sites, in the structure's order.", "The formation energy is relative to bcc Li, Fe's fitted energy, V's fitted energy, black P (measured enthalpies usually start from red P or else from white P, which lies higher) and O₂'s fitted energy.", "In our tests on oxides, the gap in r²SCAN with a U missed measured ones by 0.5 eV on average, and was about as often too wide as too narrow.", "r²SCAN+U can choose the wrong magnetic order, or give one to a crystal that really has none."], "caution": "Some of these results are doubtful; see the notes after them.", "values": {"formation_energy_eV_per_atom": -2.535, "energy_above_hull_meV_per_atom": 25, "band_gap_eV": 1.18, "gap_is_direct": true, "least_direct_gap_eV": 1.18, "density_g_per_cm3": 3.06, "volume_Å3_per_atom": 11.14, "magnetic_order": "ferrimagnetic", "kind_of_order_is_decided_in_this_method": false, "net_moment_μB_per_formula_unit": 1.0, "dimensions_of_bonding": 3, "is_polar": true, "nearest_neighbours_Å": {"P–O": 1.51, "Li–O": 1.92, "V–O": 1.93, "Fe–O": 1.96}, "neighbours": {"Li1": "6 O (4 at 1.98 to 2.16 and 2 at 2.73 to 2.83 Å)", "Li2 and Li5": "6 O at 2.03 to 2.46 Å [1 more O at 2.88 to 2.92 Å]", "Li3, Li4 and Li6": "5 O (4 at 1.92 to 2.19 and 1 at 2.72 to 2.74 Å) [more O from 2.86 Å]", "Fe": "6 O at 1.96 to 2.11 Å [FeO₆ octahedron, angles 81 to 99°]", "V1, V2 and V3": "6 O at 1.93 to 2.09 Å [VO₆ octahedron, angles 79 to 103°]", "P1, P2, P3, P4, P5 and P6": "4 O at 1.51 to 1.56 Å", "O1, O7, O8 and O21": "1 P at 1.53 to 1.54 Å, 2 Li (1 at 1.99 to 2.09 and 1 at 2.73 to 2.83 Å) and 1 V at 1.97 to 2.09 Å", "O2 and O24": "1 P at 1.53 to 1.54 Å, 1 Li at 2.00 to 2.19 Å and 1 Fe at 1.98 to 2.01 Å", "O3, O5, O9, O12, O13 and O14": "1 P at 1.53 to 1.55 Å, 1 V at 1.98 to 2.03 Å and 1 Li at 1.92 to 2.08 Å", "O4": "1 P at 1.53 Å, 1 Fe at 1.96 Å (P–O–Fe 143°) and 1 Li at 2.45 Å", "O6, O10, O19 and O22": "1 P at 1.55 to 1.56 Å, 2 Li at 1.98 to 2.34 Å and 1 V at 2.02 to 2.07 Å", "O11": "1 P at 1.53 Å, 1 V at 1.97 Å (P–O–V 143°) and 1 Li at 2.46 Å", "O15": "1 P at 1.52 Å, 1 V at 2.02 Å and 1 Li at 2.19 Å", "O16 and O23": "1 P at 1.51 Å and 1 V at 1.93 Å (P–O–V 173°)", "O17 and O20": "1 P at 1.55 Å, 1 Fe at 2.05 to 2.11 Å and 2 Li at 1.98 to 2.32 Å", "O18": "1 P at 1.54 Å, 1 Fe at 1.98 Å and 2 Li at 2.03 and 2.72 Å"}, "shortest_distances_of_other_pairs_Å": {"Li–P": 2.63, "Li–V": 2.84, "Li–Fe": 2.86, "Li–Li": 3.31}, "lowest_mixture_of_other_formulas": [{"formula": "LiVP2O7", "space_group": "P2_1", "share_of_atoms": 0.275, "formation_energy_eV_per_atom": -2.587, "structure_is_from": "the Materials Project"}, {"formula": "Li3PO4", "space_group": "Pmn2_1", "share_of_atoms": 0.2, "formation_energy_eV_per_atom": -2.662, "structure_is_from": "the Materials Project"}, {"formula": "LiVO(PO4)", "space_group": "Pnma", "share_of_atoms": 0.2, "formation_energy_eV_per_atom": -2.584, "structure_is_from": "the Materials Project"}, {"formula": "LiFePO4", "space_group": "Pnma", "share_of_atoms": 0.175, "formation_energy_eV_per_atom": -2.363, "structure_is_from": "the Materials Project"}, {"formula": "VPO4", "space_group": "Cmcm", "share_of_atoms": 0.15, "formation_energy_eV_per_atom": -2.574, "structure_is_from": "the Materials Project"}], "energy_above_that_mixture_meV_per_atom": 25}, "structure": {"cell": {"a": 8.423, "b": 8.448, "c": 8.575, "alpha": 119.05, "beta": 90.54, "gamma": 118.42}, "sites": [["Li", "1a", 0, 0, 0], ["Li", "1a", 0.0293, 0.3629, 0.9228], ["Li", "1a", 0.1087, 0.7518, 0.3614], ["Li", "1a", 0.4887, 0.0088, 0.2517], ["Li", "1a", 0.5684, 0.3976, 0.6906], ["Li", "1a", 0.6003, 0.7592, 0.6158], ["Fe", "1a", 0.9452, 0.5922, 0.6681], ["V", "1a", 0.1608, 0.1621, 0.4488], ["V", "1a", 0.4349, 0.5966, 0.1658], ["V", "1a", 0.6539, 0.1661, 0.9427], ["P", "1a", 0.0434, 0.3711, 0.2565], ["P", "1a", 0.253, 0.1043, 0.7836], ["P", "1a", 0.3425, 0.6533, 0.8301], ["P", "1a", 0.5526, 0.3885, 0.3575], ["P", "1a", 0.7477, 0.0971, 0.5478], ["P", "1a", 0.8472, 0.6622, 0.0654], ["O", "1a", 0.0352, 0.8513, 0.2229], ["O", "1a", 0.1224, 0.9147, 0.802], ["O", "1a", 0.1178, 0.2502, 0.2838], ["O", "1a", 0.1334, 0.58, 0.7887], ["O", "1a", 0.1844, 0.0297, 0.5782], ["O", "1a", 0.1893, 0.5453, 0.2245], ["O", "1a", 0.2366, 0.2931, 0.9231], ["O", "1a", 0.3595, 0.4647, 0.6916], ["O", "1a", 0.4081, 0.7274, 0.0356], ["O", "1a", 0.4057, 0.2136, 0.3886], ["O", "1a", 0.4614, 0.1754, 0.821], ["O", "1a", 0.4784, 0.5108, 0.332], ["O", "1a", 0.475, 0.8436, 0.8134], ["O", "1a", 0.5599, 0.9073, 0.3903], ["O", "1a", 0.6006, 0.2582, 0.1908], ["O", "1a", 0.6742, 0.6471, 0.1232], ["O", "1a", 0.7193, 0.5702, 0.5438], ["O", "1a", 0.7464, 0.299, 0.6024], ["O", "1a", 0.7537, 0.0728, 0.7157], ["O", "1a", 0.8415, 0.6863, 0.8977], ["O", "1a", 0.848, 0.4594, 0.0101], ["O", "1a", 0.8764, 0.1893, 0.0711], ["O", "1a", 0.9208, 0.1116, 0.4901], ["O", "1a", 0.996, 0.5031, 0.4235]], "relaxed_in": "r²SCAN+U (U = 2.5 eV on Fe and 1 eV on V)", "before_relaxation": {"source": "a calculated one from the Alexandria database", "space_group": "P1", "cell": {"a": 8.565, "b": 8.613, "c": 8.722, "alpha": 119.58, "beta": 90.33, "gamma": 118.47}, "sites": [["Li", "1a", 0, 0, 0], ["Li", "1a", 0.0278, 0.3515, 0.9259], ["Li", "1a", 0.1079, 0.7501, 0.359], ["Li", "1a", 0.4931, 0.0093, 0.2508], ["Li", "1a", 0.5758, 0.4077, 0.6875], ["Li", "1a", 0.6075, 0.76, 0.6146], ["Fe", "1a", 0.9481, 0.5918, 0.6655], ["V", "1a", 0.1635, 0.1645, 0.4494], ["V", "1a", 0.4382, 0.5947, 0.1634], ["V", "1a", 0.6559, 0.166, 0.9437], ["P", "1a", 0.0482, 0.3745, 0.2577], ["P", "1a", 0.2527, 0.1011, 0.7814], ["P", "1a", 0.3469, 0.6549, 0.8293], ["P", "1a", 0.5549, 0.386, 0.3558], ["P", "1a", 0.7516, 0.0984, 0.5475], ["P", "1a", 0.8497, 0.6617, 0.0634], ["O", "1a", 0.0339, 0.8524, 0.2239], ["O", "1a", 0.1132, 0.9123, 0.7944], ["O", "1a", 0.1181, 0.253, 0.2859], ["O", "1a", 0.1433, 0.5908, 0.7811], ["O", "1a", 0.1922, 0.0328, 0.5784], ["O", "1a", 0.1961, 0.5481, 0.2288], ["O", "1a", 0.2406, 0.2925, 0.9227], ["O", "1a", 0.3605, 0.4639, 0.6909], ["O", "1a", 0.4023, 0.7223, 0.0326], ["O", "1a", 0.4062, 0.2125, 0.3844], ["O", "1a", 0.4564, 0.164, 0.8234], ["O", "1a", 0.4861, 0.5095, 0.329], ["O", "1a", 0.4892, 0.8438, 0.818], ["O", "1a", 0.5677, 0.9081, 0.3865], ["O", "1a", 0.605, 0.2552, 0.1925], ["O", "1a", 0.6752, 0.6457, 0.1143], ["O", "1a", 0.7183, 0.5654, 0.5445], ["O", "1a", 0.7512, 0.2986, 0.6], ["O", "1a", 0.7526, 0.0735, 0.7138], ["O", "1a", 0.8485, 0.6847, 0.8963], ["O", "1a", 0.851, 0.4621, 0.0125], ["O", "1a", 0.8855, 0.1949, 0.069], ["O", "1a", 0.9256, 0.1135, 0.4961], ["O", "1a", 0.9972, 0.5052, 0.4207]]}}, "notes_on_the_results": {"notes": ["Through its 5 to 6 O, each Li shares faces with 0 to 1 Fe and 0 to 1 V, edges with 1 to 2 Li, 0 to 1 Fe, 1 V and 1 to 3 P, and corners with 0 to 2 Li (Li–O–Li 138 to 168°), 0 to 1 Fe, 0 to 2 V and 0 to 4 P. Through its 6 O, Fe shares a face with 1 Li, an edge with 1 Li, and corners with 4 Li and 6 P. Through its 6 O, V1 shares edges with 3 Li, and corners with 2 Li and 6 P. Through its 6 O, V2 shares edges with 2 Li, and corners with 3 Li and 6 P. Through its 6 O, V3 shares a face with 1 Li, an edge with 1 Li, and corners with 4 Li and 6 P. Through their 4 O, P1 and P4 each share edges with 3 Li, and corners with 1 Fe and 3 V. Through their 4 O, P2, P3 and P5 each share an edge with 1 Li, and corners with 3 Li, 1 Fe and 3 V. Through its 4 O, P6 shares edges with 2 Li, and corners with 2 Li, 1 Fe and 3 V.", "Another structure of this formula, one from the Materials Project in space group P1 too but with its atoms arranged differently, lies 13 meV per atom above the crystal.", "The magnetic order is undecided, since the lowest states are too close to rank with confidence.", "The gap depends on the order: in r²SCAN+U and on the same k-points, another state, with opposed spins and no net moment, has a gap that is 0.09 eV wider.", "Occupations of the d shells' natural orbitals, out of 1 for each spin, with U = 2.5 eV on Fe and 1 eV on V: Fe, majority 1.00 × 3, 0.99 × 2 and minority 0.23, 0.21, 0.09, 0.08 × 2; V1, majority 0.99 × 2, 0.24, 0.19, 0.14 and minority 0.20, 0.18, 0.10, 0.07, 0.06; V2, majority 0.99 × 2, 0.24, 0.19, 0.14 and minority 0.20, 0.18, 0.10, 0.07, 0.06; V3, majority 0.99 × 2, 0.23, 0.21, 0.13 and minority 0.20, 0.18, 0.09, 0.07, 0.06.", "The electrons with a U may settle in several states, and this is the lowest that a search found in this cell.", "The band gap is direct, at Γ. Both edges of the gap belong to the majority spin. The conduction bands are as low at the zone-boundary point k = (0, 0.5, 0), to within 0.01 eV. Here k is in the reciprocal axes of the conventional cell."]}, "run_times": {"relaxation_and_ground_state": ["The learned potential PET-OMat, first guess at the structure, which DFT may not use (40 atoms): 20 s on 4 vCPUs (Intel Xeon).", "r²SCAN+U single point, 48 runs: from 21 s (40 atoms, 3×3×3 k-mesh, light settings) to 7.6 min (80 atoms, 60 k-points, spin-polarised) on 16 vCPUs (Intel Xeon), summing to 67 min.", "r²SCAN+U search for the lowest filling of the orbitals, 2 runs (40 atoms, 8 k-points, spin-polarised, light settings): 31 s to 2.4 min each on 16 vCPUs (Intel Xeon).", "r²SCAN+U relaxation, 3 runs (40 atoms): from 81 s (3×3×3 k-mesh, 9 steps) to 3.0 min (5×5×5 k-mesh, 2 steps) on 16 vCPUs (Intel Xeon), summing to 7.1 min.", "r²SCAN+U single point with band energies, 2 runs (40 atoms, 120 k-points, spin-polarised): 2.6 min (bands at 30 k-points) and 3.8 min (bands at 120 k-points) on 16 vCPUs (Intel Xeon).", "Together these used 22 vCPU-hours."]}}